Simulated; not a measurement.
{"formula": "PaC2", "space_group": "I4/mmm", "property": "electric field gradients and quadrupole couplings", "method": {"name": "r²SCAN", "program": "dft", "known_error": "In our tests on 74 crystals, 83 quadrupole couplings of various elements lay typically 10% from the measured ones, and within 25% four times in five, though small ones can be far off."}, "notes": ["The gradients are for atoms at rest. Vzz is the tensor's principal value of largest size.", "Spin–orbit coupling is left out, which can move the gradients at and beside Pa. In our tests it moved some heavy elements' by next to nothing, and Bi's in Bi₂Se₃ by over half.", "The remaining notes are on the crystal's structure and ground state.", "A real form can lie above another if it is made at high pressure or temperature. DFT can also misrank two forms, as r²SCAN puts rutile above anatase, and hcp Co above bcc.", "Few compounds of Pa have been made, so a missing competing phase is likelier than usual.", "DFT can miss strong correlation in the 5f bands of protactinium, so the real states at the Fermi level may be quite different."], "caution": "The crystal's structure or ground state is in some doubt; see the notes after the results.", "structure": {"cell": {"a": 3.623, "c": 6.096}, "sites": [["Pa", "2a", 0, 0, 0], ["C", "4e", 0, 0, 0.3884]], "relaxed_in": "r²SCAN", "starting_structure": "a calculated one from the Materials Project"}, "values": {"sites": {"Pa": {"Vzz_1e21_V_per_m2": null}, "C": {"Vzz_1e21_V_per_m2": -3.47, "asymmetry": 0.0, "Vzz_axis": "along c (towards a neighbouring C)"}}}, "ground_state": {"method": "r²SCAN", "program": "dft", "energy_above_hull_meV_per_atom": 17, "magnetic_order": "none"}, "notes_on_the_results": {"notes": ["In 10²¹ V/m², Vzz comes out as −58.8 (asymmetry 0.00) at Pa. That isn't given as a value, since the f shell may be partly filled, and this calculation can't be relied on for which of its orbitals are filled.", "By Löwdin's projections, C's p orbital along the axis of Vzz holds 1.12 electrons, and the two across it 0.98 each on average. These counts move charge from anions to cations, so they compare only between sites with like neighbours, and to about 0.03 electron. In our tests an imbalance of under 0.2 electron followed the gradient poorly.", "The remaining notes are on the crystal's structure and ground state.", "The crystal lies 17 meV per atom above another structure of this formula, one built by analogy with a form of ThC₂, in space group C2/c."]}, "run_times": {"this_property": ["r²SCAN single point with electric field gradients (3 atoms, 25,725 k-points): 21 s on 16 vCPUs (AMD EPYC).", "r²SCAN single point with electric field gradients (3 atoms, 10,976 k-points): 32 s on 4 vCPUs (AMD EPYC).", "r²SCAN single point (3 atoms, 5,488 k-points): 19 s on 4 vCPUs (AMD EPYC).", "Together these used 9.0 vCPU-minutes."]}}